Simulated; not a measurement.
{"formula": "Bi2PdO4", "space_group": "Pbca", "property": "relaxed structure and formation energy", "method": {"name": "r²SCAN", "program": "dft", "known_error": "On oxides and halides in our tests, it missed measured formation enthalpies by 0.07 eV per atom and volumes by 1% on average. Its competing phases and elements may have used any of our builds. Put on one zero, their energies agreed within 0.13 meV per atom in nine of ten, but about one magnetic run in fifty ended in another state."}, "notes": ["The values with spin–orbit coupling rest on a further run, with no atom moved. All the others leave it out. In our tests on four compounds of Pb, formation energies lay 0.12 eV per atom below measured enthalpies on average without the coupling, and 0.03 below with it.", "The hull is built from a list of measured and predicted phases of these elements, in the same method. Most of those were relaxed by a learned potential and then loosely by DFT, which in a few left the potential's cell as it was.", "In our tests the cohesive energies of 22 transition metals missed by 0.4 eV per atom on average, and a compound carries its elements' errors in proportion.", "Without spin–orbit coupling, which lowers free atoms of Tl, Pb, Bi and Po, the cohesive energy is too high.", "A label such as O1 counts that element's sites, in the structure's order.", "In our tests on compounds of Rh, Ir, Pd, Pt or Au with oxygen or a halogen, the gap in r²SCAN was typically 30 to 50% narrower than HSE06's, which may itself be too wide."], "caution": "Some of these results are doubtful; see the notes after them.", "structure": {"cell": {"a": 4.969, "b": 5.325, "c": 16.02}, "sites": [["Bi", "8c", 0.0214, 0.067, 0.3467], ["Pd", "4a", 0, 0, 0], ["O", "8c", 0.2254, 0.732, 0.9446], ["O", "8c", 0.1126, 0.0614, 0.7944]], "relaxed_in": "r²SCAN", "before_relaxation": {"source": "a calculated one from the Open Quantum Materials Database", "space_group": "Pbca", "cell": {"a": 5.682, "b": 5.711, "c": 12.475}, "sites": [["Bi", "8c", 0.0139, 0.0433, 0.3464], ["Pd", "4a", 0, 0, 0], ["O", "8c", 0.1975, 0.6989, 0.9825], ["O", "8c", 0.2419, 0.2009, 0.743]]}}, "values": {"formation_energy_eV_per_atom": -1.092, "energy_above_hull_meV_per_atom": 7, "cohesive_energy_eV_per_atom": 3.95, "band_gap_eV": 1.25, "gap_is_direct": false, "least_direct_gap_eV": 1.3, "density_g_per_cm3": 9.22, "volume_Å3_per_atom": 15.14, "magnetic_order": "none", "formation_energy_with_spin_orbit_eV_per_atom": -0.973, "band_gap_with_spin_orbit_eV": 1.23, "least_direct_gap_with_spin_orbit_eV": 1.28, "dimensions_of_bonding": 3, "is_polar": false, "nearest_neighbours_Å": {"Pd–O": 2.02, "Bi–O": 2.12}, "neighbours": {"Bi": "5 O at 2.12 to 2.45 Å", "Pd": "4 O (2 at 2.02 and 2 at 2.04 Å) [PdO₄ square, angles 82 to 98°]", "O1": "2 Pd at 2.02 and 2.04 Å (127° apart) and 2 Bi at 2.28 and 2.45 Å", "O2": "3 Bi (1 at 2.12, 1 at 2.20 and 1 at 2.45 Å)"}, "shortest_distances_of_other_pairs_Å": {"Bi–Pd": 3.37, "Bi–Bi": 3.5, "Pd–Pd": 3.64}, "lowest_mixture_of_other_formulas": [{"formula": "Bi2O3", "space_group": "P2_1/c", "share_of_atoms": 0.714, "formation_energy_eV_per_atom": -1.284, "structure_is_from": "the Materials Project"}, {"formula": "PdO", "space_group": "P4_2/mmc", "share_of_atoms": 0.286, "formation_energy_eV_per_atom": -0.586, "structure_is_from": "the Materials Project"}], "energy_above_that_mixture_meV_per_atom": -8}, "measured": ["Measured on PdBi2O4 (CuBi2O4 type, P4/ncc): density 8.7 g/cm³.", "Measured on Bi2PdO4 (tetragonal, Bi2CuO4 type, P4/ncc): density 8.9 g/cm³ (X-ray density, X-ray diffraction).", "Measured on Bi2PdO4 (I4cm): volume 15.69 Å³/atom (diffraction)."], "notes_on_the_results": {"notes": ["DFT reaches this structure both by itself and after a learned potential has taken the relaxation's first steps. No distortion of lower symmetry was looked for, except any that an order of spins or orbitals brings, so the crystal may be unstable against one.", "The crystal's relaxation moved far from the starting structure.", "Through its 5 O, Bi shares edges with 2 Bi and 1 Pd, and corners with 4 Bi (Bi–O–Bi 121 to 123°) and 2 Pd. Through its 4 O, Pd shares edges with 2 Bi, and corners with 4 Bi and 4 Pd (Pd–O–Pd 127°).", "The formation energy is relative to rhombohedral Bi, fcc Pd (ferromagnetic in r²SCAN, unlike the real metal; the moments lower that metal by about 10 meV per Pd atom) and O₂ molecules.", "The crystal lies 7 meV per atom above another structure of this formula, a measured one (COD 1004064) in space group P4/ncc. That structure has a formation energy of −1.100 eV per atom and 15.9 Å³ per atom, and is listed with 28 atoms in its primitive cell. On its own mesh of k-points, that structure's gap is 0.3 eV in r²SCAN (a full calculation, which looks between those k-points, may find it up to 1 eV narrower, or closed).", "No moments survive from a start with parallel spins.", "The band gap is indirect, from Γ to a point near k = (0, 0.24, 0). At their nearest, the two edges' k-points lie 0.28 Å⁻¹ apart. The least direct gap lies at Γ. Here k is in the reciprocal axes of the conventional cell."]}, "run_times": {"relaxation_and_ground_state": ["The learned potential PET-MAD, first guess at the structure, which DFT may not use (28 atoms): 14 s on 4 vCPUs (AMD EPYC).", "r²SCAN single point, 3 runs (28 atoms): from 14 s (16 k-points) to 41 s (24 k-points, spin-polarised) on 4 vCPUs (Intel Xeon), summing to 91 s.", "r²SCAN single point (28 atoms, 100 k-points): 20 s on 16 vCPUs (Intel Xeon).", "r²SCAN relaxation, 3 runs (28 atoms, 24 k-points): from 12 s (6 steps) to 43 s (15 steps) on 16 vCPUs (Intel Xeon), summing to 70 s.", "r²SCAN single point with band energies (28 atoms, 24 k-points, bands at 48 k-points): 24 s on 16 vCPUs (Intel Xeon).", "r²SCAN single point with band energies, 2 runs (28 atoms, 24 k-points): 25 s (bands at 7 k-points) and 30 s (bands at 11 k-points) on 4 vCPUs (Intel Xeon).", "r²SCAN+SOC single point with band energies (28 atoms, 16 k-points, bands at 15 k-points): 61 s on 16 vCPUs (Intel Xeon).", "Together these used 57 vCPU-minutes."]}}